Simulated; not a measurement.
{"formula": "Rb2NaUSe4", "space_group": "P2/m", "property": "electric field gradients and quadrupole couplings", "method": {"name": "r²SCAN+rVV10", "program": "dft", "known_error": "In our tests on 74 crystals, none a known magnet or with a U, 83 quadrupole couplings lay typically 10% from the measured ones, but small ones can be far off, and in four salts with nearly degenerate d orbitals Fe's Mössbauer splittings were mostly 1.6 to 3 times too large."}, "notes": ["The gradients are for atoms at rest. Vzz is the tensor's principal value of largest size. A coupling is the size of eQVzz/h, for the isotope's tabulated quadrupole moment Q (Stone, IAEA, INDC(NDS)-0833, 2021). A site's number counts its element's sites in the structure's order.", "Spin–orbit coupling is left out, which can move the gradients at and beside U. In our tests it moved some heavy elements' by next to nothing, and Bi's in Bi₂Se₃ by over half.", "The gradients are those of the magnetic state, whose order, uneven filling of the orbitals or slight distortion can give a site a gradient or an asymmetry that the structure's symmetry forbids. Where it makes a site's atoms differ, the largest is given. An NQR line leaves out the hyperfine field of that order, which would split it.", "The remaining notes are on the crystal's structure and ground state.", "A partly filled 5f shell has several states in r²SCAN, and a calculation can end in one that is up to 0.1 eV per atom above the lowest, with another gap and another ranking of the magnetic orders.", "The ground state's moments on uranium are the spins alone, without the orbital moments that spin–orbit coupling brings. The real moments on uranium, and their order, may be quite different, or they may vanish.", "r²SCAN puts the filled 5f levels of uranium too high and the empty ones too low, so the real gap may be much wider than r²SCAN's.", "With spin–orbit coupling a gap in r²SCAN+rVV10 is usually too narrow, so it needn't be nearer the real one than the gap without.", "r²SCAN+rVV10 can choose the wrong magnetic order, or give one to a crystal that really has none."], "caution": "Some of these results are doubtful; see the notes after them.", "values": {"sites": {"Rb1": {"Vzz_1e21_V_per_m2": -4.32, "asymmetry": 0.23, "isotope": "87Rb", "quadrupole_coupling_size_MHz": 13.9, "highest_NQR_line_MHz": 7.03}, "Rb2": {"Vzz_1e21_V_per_m2": -6.24, "asymmetry": 0.4, "isotope": "87Rb", "quadrupole_coupling_size_MHz": 20.2, "highest_NQR_line_MHz": 10.3}, "Na": {"Vzz_1e21_V_per_m2": 0.31, "asymmetry": 0.8, "Vzz_axis": "at 52° to its shortest bond (to Se)", "isotope": "23Na", "quadrupole_coupling_size_MHz": 0.77, "highest_NQR_line_MHz": 0.424}, "U": {"Vzz_1e21_V_per_m2": null}, "Se1": {"Vzz_1e21_V_per_m2": 2.74, "asymmetry": 1.0}, "Se2": {"Vzz_1e21_V_per_m2": -7.85, "asymmetry": 0.16}}}, "structure": {"cell": {"a": 7.338, "b": 4.305, "c": 8.144, "beta": 107.28}, "sites": [["Rb", "1a", 0, 0, 0], ["Rb", "1e", 0.5, 0.5, 0], ["Na", "1f", 0, 0.5, 0.5], ["U", "1g", 0.5, 0, 0.5], ["Se", "2m", 0.2646, 0, 0.6952], ["Se", "2n", 0.287, 0.5, 0.3072]], "relaxed_in": "r²SCAN+rVV10", "starting_structure": "a calculated one from the Alexandria database"}, "ground_state": {"method": "r²SCAN+rVV10", "program": "dft", "energy_above_hull_meV_per_atom": 16, "magnetic_order": "antiferromagnetic"}, "notes_on_the_results": {"notes": ["In 10²¹ V/m², Vzz comes out as +25.8 (asymmetry 0.99) at U. That isn't given as a value, since the f shell may be partly filled, and this calculation can't be relied on for which of its orbitals are filled.", "Where the asymmetry is near 1, Vzz's sign and axis say little."]}, "run_times": {"this_property": ["r²SCAN+rVV10 single point with electric field gradients (16 atoms, 84 k-points, spin-polarised): 77 s on 16 vCPUs (Intel Xeon)."]}}